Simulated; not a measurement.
{"formula": "Tl8HgS4", "space_group": "R-3m", "property": "plasma frequency and Fermi velocity", "method": {"name": "r²SCAN+rVV10", "program": "The DFT code and BoltzTraP2 26.3.1", "known_error": "In our tests on 28 metals, its plasma frequencies missed the measured ones by 13% in the median and were mostly too high, most of all in the magnets Fe and FeSn, at 1.7 and 2.6 times the measured."}, "caution": "Some of these results are doubtful; see the notes after them.", "values": {"plasma_frequency_eV": null, "rms_fermi_velocity_1e5_m_per_s": null, "resistivity_times_mean_free_path_1e-16_ohm_m2": null}, "structure": {"cell": {"a": 8.231, "c": 21.007}, "sites": [["Tl", "6c", 0, 0, 0.2488], ["Tl", "18h", 0.1617, 0.8383, 0.5797], ["Hg", "3a", 0, 0, 0], ["S", "3b", 0, 0, 0.5], ["S", "9d", 0.5, 0, 0.5]], "relaxed_in": "r²SCAN+rVV10", "starting_structure": "a calculated one from the Alexandria database"}, "ground_state": {"method": "r²SCAN+rVV10", "program": "dft", "energy_above_hull_meV_per_atom": 61, "magnetic_order": "none"}, "notes_on_the_results": {"notes": ["BoltzTraP2 interpolated the bands from 8672 irreducible k-points. The sums over the Fermi surface are at 300 K, without spin–orbit coupling. The plasma frequency is Drude's, unscreened. All electrons are taken to have one mean free path λ, which isn't calculated. Correlations that make electrons heavier are left out. The figures below failed a check, so they are only a guide, and aren't given as values.", "The plasma frequency is 0.14 eV in the ab plane and 0.23 along c, with a root mean square of 0.18. The root-mean-square velocity is 3.27 × 10⁵ m/s. On their own k-mesh, these sums have 0.004 states per eV and atom at the Fermi level.", "The resistivity times λ is 7900 × 10⁻¹⁶ Ω m² in the ab plane and 3300 along c, with a harmonic mean of 5400. A product of over 999 isn't given as a value, since it is only rough, and the k-mesh's noise can make it far too low.", "With under 0.02 states per eV and atom at the Fermi level the sums are unsure, since the k-meshes may miss or misjudge such small pockets of carriers. The valence and conduction bands overlap by next to nothing, if at all, so the number of carriers depends strongly on the temperature.", "These figures aren't settled: between the two densest k-meshes that were used, the lowest, the middle and the highest plasma frequency differ by 0.01, 0.01 and 0.02 eV, and their root mean square by 6%.", "A plasma frequency under 0.2 eV may be mostly the k-mesh's noise.", "The remaining notes are on the crystal's structure and ground state.", "The ground state's bands, in r²SCAN+rVV10, touch or overlap only slightly, and that functional can close a real gap."]}, "run_times": {"this_property": ["r²SCAN+rVV10 single point with band energies, 17 runs (13 atoms, 5×5×5 k-mesh): from 4 s (bands at 32 k-points) to 3.0 min (bands at 2,168 k-points) on 16 vCPUs, summing to 11 min.", "BoltzTraP2, band interpolation and Boltzmann transport, 6 runs (13 atoms, 4 bands): from 2 s (32 irreducible k-points) to 49 s (3,009 irreducible k-points) on 4 vCPUs (Intel Xeon), summing to 64 s.", "BoltzTraP2, band interpolation and Boltzmann transport (13 atoms, 4 bands, 8,672 irreducible k-points): 5.1 min on 32 vCPUs (AMD EPYC).", "Together these used 5.7 vCPU-hours."]}}